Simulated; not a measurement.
{"material": "amorphous As₁₈Se₄₄Te₃₈", "family": "selector and phase-change alloys", "design": {"base": "Se", "second": "As", "second_percent": 18, "third": "Te", "third_percent": 38, "fourth": null, "fourth_percent": 0}, "nominal_atomic_percent": {"As": 18.0, "Se": 44.0, "Te": 38.0}, "method": "One cell of this glass, which learned potentials quenched from the melt and DFT then relaxed. One cell's values scatter about the glass's. The melts were cooled under a load, which was chosen to bring six trial glasses near their measured densities. So fast a quench leaves more disorder than a real glass has, and the composition may really crystallise or unmix. VASP then calculated the cells in r²SCAN+rVV10 at one k-point, without spin. A cell counts as relaxed if no force is over 0.15 eV/Å. A learned potential proposes how the ions follow a strain or a field, and directions in which it slides are pinned. That can leave one cell's modulus a fifth too high. The moduli are Voigt's averages, an upper bound. Neighbours are counted within 0.4 Å of the sum of their covalent radii but not across four-membered rings, and their means are over the atoms. The mean bond length averages each kind of bond's median. The formation energy is from the elements' crystals and molecules, whose runs had their own cutoff and k-meshes, with no correction. The electrons' responses are plain r²SCAN's. The spectrum is of independent electrons on a finer mesh, with the empty bands raised by HSE06's shift. Tauc's line is fitted where α is 100,000 to 400,000 per cm. The index is at 1550 nm, from that spectrum alone. The index leaves out the defects' absorption, below the Tauc gap or under 0.25 eV in r²SCAN. A nearly gapless cell's index can be a fifth from the others'.", "check_against_measurements": {"summary": "Against measurements on chalcogenide films and glasses, this method's mean error, and its root-mean-square error in a change, were: density 3% low and 4% (32 cases, and 1 with no value); Young's modulus 14% low and 20% (32 cases); index 7% high and 11% (18 cases); dielectric constant κ 4% high and 24% (8 cases, and 2 with no value); Tauc gap 22% low and 29% (27 cases). Over amorphous materials of all sorts, they were 1% high and 2% for 50 bond lengths, and 1% high and 13% for 53 coordination numbers. Between like materials the Tauc gap did no better than predicting no change. There were too few cases to judge dielectric constant κ. No formation energy or thermal conductivity was compared.", "properties": {"density": {"bar": "met", "least_change_taken_as_resolved": "10%"}, "Young's modulus": {"bar": "missed, with an error in a change of 20%, against a bar of 13% and 44% for predicting no change", "least_change_taken_as_resolved": "22%"}, "refractive index": {"bar": "missed, with an error in a change of 11%, against a bar of 3.5% and 22% for predicting no change", "least_change_taken_as_resolved": "13%"}, "mean bond length": {"bar": "missed, with an error in a change of 2.7% among films, against a bar of 2% and 22% for predicting no change", "least_change_taken_as_resolved": "4%"}, "mean coordination number": {"bar": "missed, with an error in a change of 13% (15% among films), against a bar of 10% and 69% for predicting no change", "least_change_taken_as_resolved": "17%"}}, "failed": {"Tauc gap, between like materials": "an error in a change of 29%, against a bar of 9% and 24% for predicting no change"}}, "atoms_in_the_cell": {"As": 18, "Se": 44, "Te": 38}, "density_g_per_cm3": 5.05, "youngs_modulus_gpa": 18.902, "mean_coordination": 2.26, "mean_bond_length_angstrom": 2.564, "formation_energy_ev_per_atom": 0.059, "bulk_modulus_gpa": 14.751, "shear_modulus_gpa": 7.347, "failures": [], "structure_from_the_learned_potential": {"cubic_cell_side_angstrom": 14.738, "positions_angstrom": {"As": [[5.844, 3.0, 12.827], [2.261, 4.746, 0.672], [13.367, 8.026, 0.025], [8.654, 7.864, 14.21], [11.163, 0.111, 13.441], [12.303, 7.534, 3.454], [1.771, 0.275, 3.436], [11.884, 13.984, 2.517], [5.181, 12.424, 7.988], [7.929, 11.756, 5.524], [2.086, 13.333, 5.247], [7.222, 8.264, 9.704], [14.144, 3.699, 2.583], [3.284, 6.646, 7.494], [8.274, 2.999, 4.894], [11.053, 7.265, 9.699], [8.908, 5.451, 2.224], [1.161, 4.298, 6.428]], "Se": [[10.686, 13.253, 10.344], [12.505, 1.584, 11.935], [2.788, 8.304, 1.186], [10.337, 7.496, 7.462], [7.345, 12.069, 8.843], [0.976, 6.689, 6.668], [11.203, 4.94, 1.464], [9.905, 1.764, 14.605], [13.787, 10.017, 10.791], [11.399, 4.843, 9.904], [9.92, 8.635, 1.359], [13.697, 2.128, 4.306], [0.474, 9.305, 13.918], [3.092, 4.274, 7.897], [4.575, 4.812, 0.91], [4.942, 9.783, 3.539], [3.926, 10.291, 8.107], [2.042, 2.394, 0.119], [8.826, 14.022, 5.014], [8.06, 3.328, 11.887], [1.525, 11.627, 3.606], [7.814, 10.927, 3.244], [2.652, 0.079, 8.936], [13.603, 5.99, 13.462], [13.288, 9.56, 4.373], [6.572, 6.609, 8.038], [5.571, 12.286, 5.573], [14.327, 7.351, 2.157], [14.199, 3.225, 7.811], [7.772, 3.372, 2.512], [0.011, 13.627, 6.438], [8.881, 6.903, 10.827], [14.67, 8.41, 9.223], [12.935, 6.043, 5.313], [7.759, 5.702, 0.147], [1.661, 4.367, 3.055], [13.744, 13.608, 0.983], [9.419, 14.591, 11.803], [6.532, 14.272, 14.664], [9.073, 5.124, 5.607], [5.234, 0.879, 11.856], [14.444, 2.301, 0.56], [4.262, 6.709, 5.23], [6.199, 3.396, 6.037]], "Te": [[11.113, 14.145, 6.215], [8.058, 0.726, 8.599], [8.876, 9.609, 8.018], [1.078, 12.977, 12.142], [7.652, 3.362, 9.374], [3.426, 12.595, 13.517], [3.623, 13.596, 2.219], [7.914, 10.874, 12.289], [4.291, 4.467, 11.348], [12.904, 11.232, 0.579], [11.415, 1.796, 1.985], [5.059, 7.482, 1.932], [5.421, 0.946, 5.819], [11.46, 10.9, 5.534], [2.596, 9.426, 4.514], [0.365, 11.364, 7.658], [8.432, 8.391, 3.502], [10.503, 9.602, 12.261], [3.653, 9.921, 10.648], [11.464, 4.013, 4.992], [2.57, 7.807, 13.334], [5.015, 1.098, 1.263], [11.185, 5.249, 13.624], [3.339, 2.231, 4.247], [13.154, 14.523, 10.288], [12.059, 11.828, 12.626], [6.496, 9.437, 14.309], [5.243, 12.291, 11.405], [13.923, 4.549, 9.959], [4.912, 1.341, 9.339], [7.936, 14.209, 2.149], [10.056, 12.711, 1.116], [2.033, 7.422, 10.28], [6.178, 8.253, 6.012], [5.354, 6.809, 12.274], [10.511, 1.694, 7.64], [1.331, 0.769, 10.985], [12.492, 10.797, 8.343]]}}, "structure_relaxed_by_dft": {"cubic_cell_side_angstrom": 14.706, "positions_angstrom": {"As": [[6.151, 3.096, 12.862], [2.187, 4.673, 0.676], [13.185, 7.788, 0.029], [8.599, 8.304, 14.161], [11.119, 0.318, 13.196], [12.216, 7.132, 3.482], [1.578, 0.245, 3.378], [11.796, 14.014, 2.542], [5.353, 12.31, 8.143], [8.045, 11.722, 5.653], [1.879, 13.34, 5.237], [7.08, 8.126, 9.43], [14.055, 3.428, 2.683], [3.352, 6.602, 7.437], [8.092, 2.97, 4.561], [10.841, 7.051, 9.618], [9.003, 5.634, 1.931], [1.109, 4.269, 6.46]], "Se": [[10.723, 13.095, 10.31], [12.292, 1.797, 11.589], [2.655, 8.082, 1.216], [10.257, 7.348, 7.362], [7.555, 11.985, 8.93], [0.967, 6.655, 6.714], [11.231, 4.915, 1.16], [9.758, 1.755, 14.519], [13.652, 10.097, 10.794], [11.455, 4.689, 9.912], [9.945, 8.688, 1.396], [13.864, 1.807, 4.407], [0.196, 9.374, 14.213], [3.187, 4.219, 7.755], [4.537, 4.694, 0.942], [4.749, 9.779, 3.502], [4.367, 10.09, 8.323], [2.061, 2.313, 0.134], [8.735, 14.04, 5.105], [8.384, 3.289, 11.847], [1.262, 11.543, 3.705], [7.82, 10.876, 3.355], [2.808, 0.208, 8.993], [13.774, 5.921, 13.296], [13.242, 9.216, 4.156], [6.531, 6.528, 7.701], [5.665, 12.136, 5.737], [14.206, 6.965, 2.129], [14.319, 3.204, 8.067], [7.706, 3.616, 2.214], [14.623, 13.836, 6.593], [8.633, 6.774, 10.701], [14.537, 8.605, 9.181], [12.949, 5.728, 5.372], [7.832, 6.02, 14.602], [1.591, 4.291, 3.069], [13.657, 13.408, 1.048], [9.34, 14.466, 11.64], [6.427, 14.416, 0.03], [9.134, 4.865, 5.612], [5.5, 1.013, 11.879], [14.436, 2.182, 0.561], [4.098, 6.704, 5.08], [6.0, 3.422, 5.683]], "Te": [[11.175, 14.052, 5.928], [8.224, 1.019, 8.327], [8.826, 9.54, 7.997], [1.207, 13.164, 12.297], [8.002, 3.599, 9.35], [3.582, 12.909, 13.655], [3.61, 13.529, 2.363], [7.626, 11.609, 13.048], [4.542, 4.42, 11.272], [12.7, 11.037, 0.799], [11.312, 1.827, 1.883], [4.94, 7.258, 1.818], [5.323, 0.948, 5.845], [11.564, 10.802, 5.272], [2.443, 9.382, 4.549], [0.231, 11.593, 7.857], [8.322, 8.333, 3.531], [11.408, 9.189, 11.861], [3.624, 10.17, 10.804], [11.479, 3.661, 5.132], [2.283, 7.679, 13.284], [5.004, 1.162, 1.706], [11.356, 4.995, 13.281], [3.157, 2.171, 4.308], [13.138, 14.507, 10.281], [11.731, 11.708, 12.897], [6.36, 9.657, 14.631], [5.434, 12.395, 11.455], [14.017, 4.793, 10.025], [5.107, 1.459, 9.337], [7.756, 14.183, 2.243], [9.938, 12.826, 1.103], [2.026, 7.665, 10.228], [5.993, 8.35, 5.704], [4.876, 6.965, 12.137], [10.9, 1.481, 7.679], [1.443, 0.907, 11.001], [12.284, 10.769, 7.966]]}}, "run_times": ["melt and quench on a learned NEP in LAMMPS, and an anneal on PET-MAD-S 1.6, 6 runs (100 atoms): 898 to 1,132 s each on 4 vCPUs (AMD EPYC).", "r²SCAN+rVV10 relaxation in VASP, 6 runs (100 atoms): 1,377 to 4,400 s each on 16 vCPUs (AMD EPYC, Intel Xeon).", "r²SCAN response to a field in VASP, 2 runs (100 atoms): 2,559 to 3,622 s each on 16 vCPUs (AMD EPYC).", "r²SCAN+rVV10 force constants in VASP, 2 runs (100 atoms): 669 to 740 s each on 16 vCPUs (AMD EPYC).", "r²SCAN+rVV10 elastic constants in VASP, 5 runs (100 atoms): 1,138 to 1,935 s each on 16 vCPUs (AMD EPYC, Intel Xeon).", "HSE06 levels in VASP, 4 runs (100 atoms): 233 to 318 s each on 16 vCPUs (AMD EPYC, Intel Xeon).", "r²SCAN optical spectrum in VASP, 4 runs (100 atoms): 547 to 835 s each on 16 vCPUs (AMD EPYC, Intel Xeon).", "r²SCAN response to a field in VASP, with no result, 2 runs: 132 s each on 16 vCPUs (AMD EPYC).", "r²SCAN+rVV10 elastic constants in VASP, with no result: 1,369 s on 16 vCPUs (AMD EPYC)."]}